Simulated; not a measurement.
{"formula": "Zr2NbIn", "space_group": "P4/mmm", "property": "optical response and colour of a metal", "method": {"name": "r²SCAN", "program": "dft", "known_error": "In our tests on 21 metals, its reflectance near 633 nm missed the measured one by 4 percentage points in the median, but by 19 to 28 in copper, TiN and AuAl₂, and in an earlier test by 38 in VN."}, "notes": ["The spectrum is that of independent particles, without local fields or spin–orbit coupling. The free electrons' damping isn't calculated, but taken as 0.1 eV. The transitions between bands are smeared by 0.1 eV, and their lifetimes, which would smooth peaks and dips, are left out.", "A reflectance is a flat surface's at normal incidence, and the colour is that of its mirror reflection in daylight. They and ε are means over polarisations. The film is free-standing and has that mean ε, and the sunlight is AM1.5G. The sphere is far smaller than the wavelength, and a value for a range is a mean over photon energy.", "These are the figures of the magnetic order that is given, and can change much with that order. The plasma energy and colour can be far off if the moments are false.", "The lowest plasmon is taken as the first energy at which ε₁ rises through zero with an ε₂ under 2, or under 5 if that zero is sharp. The strongest peak of energy loss can lie far higher. Over 8 eV ε₁ often grazes zero, so the plasmon can be many eV wide, and another zero could have counted. Its energy hasn't been tested against measurement.", "The remaining notes are on the crystal's structure and ground state.", "r²SCAN can give a metal moments that are too large, or that the real one lacks, and can choose the wrong order."], "structure": {"cell": {"a": 4.576, "c": 4.029}, "sites": [["Zr", "2e", 0, 0.5, 0.5], ["Nb", "1a", 0, 0, 0], ["In", "1c", 0.5, 0.5, 0]], "relaxed_in": "r²SCAN", "starting_structure": "a calculated one from the Alexandria database"}, "values": {"unscreened_plasma_energy_of_free_electrons_eV": 3.67, "least_unscreened_plasma_energy_over_polarisations_eV": 3.4, "polarisation_of_plasmon_and_onset": "along c", "lowest_plasmon_eV": 16.08, "interband_onset_eV": null, "reflectance_percent": {"450 nm": 55, "550 nm": 55, "633 nm": 58, "650 nm": 58}, "permittivity_at_633_nm": {"ε1": -1.2, "ε2": 23}, "interband_ε2": {"0.5 eV": 64, "0.75 eV": 49, "1 eV": 41, "1.25 eV": 35, "1.5 eV": 29, "2 eV": 23, "3 eV": 15, "5 eV": 6.3}, "plasmonic_quality_−ε1/ε2_at_633_nm": 0.05, "colour_CIELAB": {"L*": 80, "a*": 1, "b*": 1, "C*": 2}, "sunlight_absorbed_by_an_opaque_piece_percent": 40, "daylight_through_a_10_nm_film_percent": 21, "width_of_hyperbolic_range_eV": 0.0, "absorption_of_a_small_sphere_in_water_um2_per_um3": {"400 to 700 nm": 14, "700 to 1350 nm": 4.5}, "mean_interband_ε2_from_800_to_2500_nm": 42}, "ground_state": {"method": "r²SCAN", "program": "dft", "energy_above_hull_meV_per_atom": 70, "magnetic_order": "antiferromagnetic"}, "notes_on_the_results": {"notes": ["The free electrons' plasma energy is 3.67 eV (3.4 across c and 4.1 along c). The plasmon is given for light polarised along c, where the crystal conducts best. That polarisation's ε₁ first rises through zero at 3.32 eV, but with an ε₂ of 12 that is too damped to count as a plasmon. The lowest zero that is sharp, or has little loss, is the plasmon at 16.08 eV.", "Up to 8 eV, the mean ε₂ of the transitions between bands has a local peak of 8.4 at 7.2 eV. For light polarised along c, the ε₂ of the transitions between bands is already over 1 at 0.3 eV, the lowest energy that is looked at, so no onset is given. A clear window, in which it stays under 1 just above the plasmon, is looked for only where the plasmon lies under 5 eV.", "At 633 nm, by axis, ε is 3.3 + 24i across c and −10 + 22i along c. Depending on the polarisation, it reflects 54% across c and 65% along c, a contrast of 11 points.", "The absorption of a small sphere of it in water has no strong, clear peak between 0.5 and 5 eV, but rises to 84 μm² per μm³ by 5 eV. The sphere's plasmon needs ε₁ near −3.5 and a small ε₂.", "From 1.64 eV to 2.39 eV, ε₁ is negative for one polarisation and positive for another, and that is the widest of several such stretches. But to count as hyperbolic it has to be larger in size than ε₂ in both, and no such range is 0.05 eV wide. Within that stretch it comes nearest at 1.92 eV, where ε is 3.4 + 24i across c and −10 + 24i along c."]}, "run_times": {"this_property": ["r²SCAN single point with independent-particle optics (8 atoms, 1,458 k-points, 130 bands, k·p interpolation between the k-points, spin-polarised): 1.9 min on 16 vCPUs (Intel Xeon)."]}}